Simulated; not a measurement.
{"formula": "Cs3Mo2Cl9", "space_group": "P6_3/mmc", "property": "relaxed structure and formation energy", "method": {"name": "r²SCAN+U+rVV10 (U = 2.7 eV on Mo)", "program": "dft", "known_error": "On oxides and halides with a U in our tests, it missed measured formation enthalpies by 0.03 eV per atom and volumes by 2% on average. Its competing phases and elements may have used any of our builds. Put on one zero, their energies agreed within 0.13 meV per atom in nine of ten, but about one magnetic run in fifty ended in another state."}, "notes": ["A learned potential took the relaxation's first steps, and DFT finished it. No distortion of lower symmetry was looked for, except any that an order of spins or orbitals brings, so the crystal may be unstable against one.", "The hull is built from a list of measured and predicted phases of these elements, in the same method. Most of those were relaxed by a learned potential and then loosely by DFT, which in a few left the potential's cell as it was.", "The energies of the metals with a U, and of O₂, F₂ and Cl₂, each have a shift that is fitted to measured formation enthalpies.", "A label such as Cs1 counts that element's sites, in the structure's order.", "The formation energy is relative to bcc Cs, Mo's fitted energy and Cl₂'s fitted energy.", "Its gap is called direct or indirect in the zone of the magnetic cell, which is twice as large as the crystal's primitive cell and folds its bands.", "r²SCAN+U+rVV10 can choose the wrong magnetic order, or give one to a crystal that really has none."], "caution": "Some of these results are doubtful; see the notes after them.", "values": {"formation_energy_eV_per_atom": -1.822, "energy_above_hull_meV_per_atom": 0, "band_gap_eV": 3.63, "gap_is_direct": true, "least_direct_gap_eV": 3.63, "density_g_per_cm3": 3.7, "volume_Å3_per_atom": 29.2, "magnetic_order": "antiferromagnetic", "kind_of_order_is_decided_in_this_method": true, "net_moment_μB_per_formula_unit": 0.0, "dimensions_of_bonding": 3, "is_polar": false, "nearest_neighbours_Å": {"Mo–Cl": 2.41, "Cs–Cl": 3.58}, "neighbours": {"Cs1": "12 Cl (6 at 3.61 and 6 at 3.62 Å) [CsCl₁₂ anticuboctahedron]", "Cs2": "12 Cl (3 at 3.58, 6 at 3.62 and 3 at 3.85 Å) [CsCl₁₂ cuboctahedron]", "Mo": "6 Cl (3 at 2.41 and 3 at 2.55 Å) and 1 Mo at 3.18 Å [MoCl₆ octahedron, angles 85 to 93°]", "Cl1": "2 Mo at 2.55 Å (77° apart) and 4 Cs (2 at 3.61 and 2 at 3.85 Å)", "Cl2": "1 Mo at 2.41 Å and 4 Cs (1 at 3.58 and 3 at 3.62 Å)"}, "lowest_mixture_of_other_formulas": [{"formula": "Cs3MoCl6", "space_group": "P-31c", "share_of_atoms": 0.571, "formation_energy_eV_per_atom": -1.905, "structure_is_by_analogy": true}, {"formula": "CsMo2Cl7", "space_group": "P2_1/m", "share_of_atoms": 0.429, "formation_energy_eV_per_atom": -1.527, "structure_is_from": "our own calculations"}], "energy_above_that_mixture_meV_per_atom": -79}, "measured": ["Measured at an unlisted temperature: a = 7.325 Å and c = 17.513 Å (Stranger et al., Journal of Solid State Chemistry 69, 162, 1987; COD 1530827). The relaxed volume is 0.5% larger. In the measured cell, the relaxed fractional coordinates put every atom within 0.22 Å of its measured place. One Mo atom's nearest Mo in the measured crystal lies at 2.65 Å, and in the relaxed one those two lie 3.18 Å apart. Either the calculation or the measurement may be at fault, since published coordinates are often much less sure than the cell.", "Measured: volume 29.37 Å³/atom (diffraction).", "Measured: volume 29.07 Å³/atom (diffraction)."], "structure": {"cell": {"a": 7.224, "c": 18.09}, "sites": [["Cs", "2b", 0, 0, 0.25], ["Cs", "4f", "1/3", "2/3", 0.0744], ["Mo", "4f", "1/3", "2/3", 0.662], ["Cl", "6h", 0.5073, 0.0146, 0.25], ["Cl", "12k", 0.1724, 0.3448, 0.5891]], "relaxed_in": "r²SCAN+U+rVV10 (U = 2.7 eV on Mo)", "before_relaxation": {"source": "a measured one from the Crystallography Open Database", "space_group": "P6_3/mmc", "cell": {"a": 7.325, "c": 17.513}, "sites": [["Cs", "2b", 0, 0, 0.25], ["Cs", "4f", "1/3", "2/3", 0.0752], ["Mo", "4f", "1/3", "2/3", 0.6744], ["Cl", "6h", 0.5042, 0.0084, 0.25], ["Cl", "12k", 0.1813, 0.3626, 0.5957]]}}, "notes_on_the_results": {"notes": ["Through its 6 Cl, Mo shares a face with 1 Mo. That count leaves out Cs.", "Another structure of this formula, one from our own calculations in space group P-3m1, lies 29 meV per atom above the crystal.", "Occupations of the d shells' natural orbitals, out of 1 for each spin, with U = 2.7 eV on Mo: Mo, majority 0.99 × 2, 0.97, 0.36, 0.35 and minority 0.29 × 2, 0.12, 0.10 × 2.", "A U works against bonds between atoms of Mo or W, and favours moments in their place. In our tests the U stretched the Mo–Mo pairs of four halides 0.6 to 0.7 Å beyond their measured lengths, which r²SCAN alone missed by 0.2 to 0.3. It stretched two other crystals' by 0.2, and left several as they were. In this crystal, atoms of Mo or W have moments, and their polyhedra share edges or faces. Not all such neighbours really bond. But if these do, their moments, their couplings and the gap may be false, and a form with shorter bonds may be more stable.", "The gap in r²SCAN+U+rVV10 may be too narrow, but a U on Mo or W can also open a gap in a crystal that is really a metal."]}, "run_times": {"relaxation_and_ground_state": ["r²SCAN+U+rVV10 single point, 20 runs (spin-polarised): from 15 s (28 atoms, 18 k-points) to 63 s (56 atoms, 36 k-points, light settings) on 16 vCPUs (AMD EPYC), summing to 10 min.", "r²SCAN+U+rVV10 search for the lowest filling of the orbitals (28 atoms, 4 k-points, spin-polarised, light settings): 11 min on 4 vCPUs (AMD EPYC).", "r²SCAN+U+rVV10 relaxation, 4 runs (spin-polarised): from 32 s (28 atoms, 18 k-points, 7 steps) to 81 s (56 atoms, 8 k-points, 6 steps) on 16 vCPUs (AMD EPYC), summing to 3.1 min.", "r²SCAN+U+rVV10 single point (28 atoms, 32 k-points, light settings): 36 s on 4 vCPUs (AMD EPYC).", "r²SCAN+U+rVV10 single point, 5 runs (spin-polarised, light settings): from 34 s (28 atoms, 50 k-points) to 2.2 min (56 atoms, 36 k-points) on 16 vCPUs (AMD EPYC), summing to 6.1 min.", "r²SCAN+U+rVV10 single point, 2 runs (28 atoms, spin-polarised): 69 s (32 k-points) and 72 s (50 k-points) on 4 vCPUs (Intel Xeon).", "r²SCAN+U+rVV10 relaxation (28 atoms, 32 k-points, spin-polarised, 6 steps): 51 s on 16 vCPUs (AMD EPYC).", "r²SCAN+U+rVV10 single point with band energies, 2 runs (56 atoms, 30 k-points, spin-polarised): 95 s (bands at 19 k-points) and 99 s (bands at 29 k-points) on 16 vCPUs (AMD EPYC).", "Together these used 7.2 vCPU-hours."]}}